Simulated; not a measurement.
{"formula": "CeYSbI2", "space_group": "P3m1", "property": "magnetic ground state among collinear orders", "method": {"name": "r²SCAN+rVV10", "program": "dft", "known_error": "On compounds of Ce, Yb and the actinides in our tests, it told rightly whether a magnet has a net moment or is an antiferromagnet in 29 of 41, and gave moments to 30 of 43 that have no magnetic order. Its competing phases and elements may have used any of our builds. Put on one zero, their energies agreed within 0.13 meV per atom in nine of ten, but about one magnetic run in fifty ended in another state."}, "notes": ["The moments are spins alone, and a site's is that within a sphere whose radius is about 0.4 of its atom's shortest bond.", "The values with spin–orbit coupling rest on a further run, with no atom moved and the spins started along c. All the others leave it out. A small change in Ce's spin doesn't show that the coupling matters little.", "r²SCAN leaves the 4f electron of trivalent Ce at the Fermi level, which can make an insulator a metal. A partly filled 4f shell has several states in r²SCAN, and a calculation can end in one that is up to 0.1 eV per atom above the lowest.", "Without a U, r²SCAN+rVV10 can turn an insulating oxide or halide with moments into a metal.", "r²SCAN+rVV10 can give a metal moments that are too large, or that the real one lacks, and can choose the wrong order.", "The moment on Ce is the spin alone, without the orbital moment, which opposes the spin and is usually larger."], "caution": "Some of these results are doubtful; see the notes after them.", "values": {"magnetic_order": "antiferromagnetic", "kind_of_order_is_decided_in_this_method": false, "net_moment_μB_per_formula_unit": 0.0, "site_moments_μB": {"Ce": [1.1, -1.1]}, "with_spin_orbit": {"sizes_of_spin_moments_μB": {"Ce": 1.07}}, "without_it_on_the_same_k_points": {"sizes_of_spin_moments_μB": {"Ce": 1.05}}, "list_of_orders_from_another_structure_or_filling": [{"order": "the ground state's order (spins opposed in 2/3 of the Ce–Ce pairs at 4.38 Å and none at 10.88 Å)", "energy_meV_per_magnetic_atom": -139}, {"order": "spins opposed in 2/3 of the Ce–Ce pairs at 4.38 Å and all at 10.88 Å", "energy_meV_per_magnetic_atom": -94}, {"order": "parallel spins", "energy_meV_per_magnetic_atom": 0}, {"order": "spins opposed in none of the Ce–Ce pairs at 4.38 Å and all at 10.88 Å", "energy_meV_per_magnetic_atom": 1.8}]}, "structure": {"cell": {"a": 4.4, "c": 10.845}, "sites": [["Ce", "1a", 0, 0, 0], ["Y", "1b", "1/3", "2/3", 0.3212], ["Sb", "1c", "2/3", "1/3", 0.1699], ["I", "1a", 0, 0, 0.497], ["I", "1b", "1/3", "2/3", 0.8117]], "relaxed_in": "r²SCAN+rVV10", "starting_structure": "a calculated one from the Open Quantum Materials Database"}, "ground_state": {"method": "r²SCAN+rVV10", "program": "dft", "energy_above_hull_meV_per_atom": 2}, "notes_on_the_results": {"notes": ["By their coarse meshes of k-points, the list's energies can be several meV off.", "The magnetic order is undecided, since the lowest states are too close to rank with confidence. One of them has a net moment of 1.2 μB per formula unit, and the values are for another. Spins are opposed in 2/3 of the Ce–Ce pairs at 4.40 Å. The spins form alternating (100) layers, 3.8 Å apart.", "This is the lowest state found from nine collinear starts. The list's distances and energies, per Ce, are from rougher runs with fewer k-points, on the structure to which parallel spins first relaxed. With the two compared states relaxed and with the full k-points, this state lies 1.6 meV per Ce below parallel spins. The list leaves out the state without moments, which lies at +391.", "Parallel spins gain 132 meV per Ce in another structure, to which an opposed order led, and the comparison allows for that. Much of that gain may come from another filling of the f orbitals, and not from the atoms' moves.", "The list is from before parallel spins gained 132 meV per Ce, so its differences hold much of that gain, and aren't couplings of the spins.", "Spin–orbit coupling takes the ground state's density of states at the Fermi level from 0.46 to 0.34 per eV per atom."]}}